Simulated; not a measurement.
{"formula": "Rh7SnBi2Te2", "space_group": "C2/m", "property": "Mössbauer parameters", "of": {"nucleus": "119Sn"}, "method": {"name": "r²SCAN", "program": "dft", "known_error": "In our tests its isomer shifts missed 27 measured ones by 0.12 mm/s on average, and its splittings were typically a quarter off, and too large for tin(II)."}, "notes": ["The parameters are for atoms at rest. Velocities are for the γ ray of 23.87 keV. The splitting has the sign of eQVzz, for the excited level's tabulated quadrupole moment Q of −132 mb (Stone, IAEA, INDC(NDS)-0833, 2021).", "The isomer shift is against CaSnO₃ or SnO₂, from the density at the nucleus by a straight line that is fitted to the measured shifts of 27 sites. How well it ranks similar crystals hasn't been tested.", "Spin–orbit coupling is left out, which can move the gradients at and beside Sn, Bi and Te. In our tests it moved some heavy elements' by next to nothing, and Bi's in Bi₂Se₃ by over half."], "caution": "The crystal's structure or ground state is in some doubt; see the notes after the results.", "structure": {"cell": {"a": 5.659, "b": 5.682, "c": 14.93, "beta": 97.28}, "sites": [["Rh", "2a", 0, 0, 0], ["Rh", "4i", 0.1191, 0, 0.4147], ["Rh", "8j", 0.2075, 0.2499, 0.8738], ["Sn", "2b", 0, 0.5, 0], ["Bi", "4i", 0.3573, 0, 0.5874], ["Te", "4i", 0.0792, 0, 0.2373]], "relaxed_in": "r²SCAN", "starting_structure": "a calculated one from the Alexandria database"}, "values": {"sites": {"Sn": {"isomer_shift_mm_per_s": 1.32, "quadrupole_splitting_mm_per_s": 0.26, "Vzz_1e21_V_per_m2": -3.05, "asymmetry": 0.21, "Vzz_axis": "at 47° to its shortest bond (to Rh)"}}}, "ground_state": {"method": "r²SCAN", "program": "dft", "energy_above_hull_meV_per_atom": 74, "magnetic_order": "none"}, "notes_on_the_results": {"notes": ["By Löwdin's projections, Sn's valence shell holds 1.33 s and 2.69 p electrons, of which the p orbital along the axis of Vzz holds 0.94 electrons, and the two across it 0.87 each on average. These counts move charge from anions to cations, so they compare only between sites with like neighbours, and to about 0.03 electron. In our tests an imbalance of under 0.2 electron followed the gradient poorly. In a few test crystals an s electron was worth about +3.6 mm/s of shift, and a p electron −0.4.", "The remaining notes are on the crystal's structure and ground state.", "Started from a learned potential's guess instead, DFT relaxes the crystal into another form, with space group I4/mmm and 20.25 Å³ per atom, which is 4 meV per atom lower."]}, "run_times": {"this_property": ["r²SCAN single point with electric field gradients, 2 runs (12 atoms): 18 s (405 k-points) and 32 s (864 k-points) on 16 vCPUs (Intel Xeon).", "r²SCAN single point (12 atoms, 405 k-points): 29 s on 16 vCPUs (Intel Xeon).", "Together these used 21 vCPU-minutes."]}}